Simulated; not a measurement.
{"formula": "EuRuB", "space_group": "P4/nmm", "property": "Mössbauer parameters", "of": {"nucleus": "151Eu"}, "method": {"name": "r²SCAN+rVV10", "program": "dft", "known_error": "In our tests its isomer shifts missed 26 measured ones by 1.3 mm/s on average, of a range of 14."}, "notes": ["The parameters are for atoms at rest. Velocities are for the γ ray of 21.54 keV. The coupling is eQVzz, for the ground level's tabulated quadrupole moment Q of +903 mb (Stone, IAEA, INDC(NDS)-0833, 2021).", "The isomer shift is against EuF₃, from the density at the nucleus by a straight line that is fitted to the measured shifts of 26 sites. It spreads the shifts of Eu(II) about half as widely again as they are measured. For Eu(III) it has held only in oxides and a fluoride. Beside Cl and Br, r²SCAN left that ion partly divalent, and its shift 4 mm/s too low. We haven't compared this nucleus's calculated couplings with measured ones.", "Spin–orbit coupling is left out, which can move the gradients at and beside Eu. In our tests it moved some heavy elements' by next to nothing, and Bi's in Bi₂Se₃ by over half.", "The gradients are those of the magnetic state, whose order, uneven filling of the orbitals or slight distortion can give a site a gradient or an asymmetry that the structure's symmetry forbids.", "In a metal, Eu that is really trivalent or of intermediate valence can come out too nearly divalent, with a shift that is several mm/s too low.", "The remaining notes are on the crystal's structure and ground state.", "r²SCAN puts Eu's filled 4f levels too high, which narrows the gap of a compound of divalent Eu or closes it, and its volume can be 5% too small."], "caution": "The crystal's structure or ground state is in some doubt; see the notes after the results.", "structure": {"origin_choice": 2, "cell": {"a": 3.975, "c": 7.724}, "sites": [["Eu", "2c", 0.25, 0.25, 0.3066], ["Ru", "2a", 0.75, 0.25, 0], ["B", "2c", 0.25, 0.25, 0.9106]], "relaxed_in": "r²SCAN+rVV10", "starting_structure": "a guess, made by putting other elements into another crystal's structure, and relaxing or resizing it with learned potentials"}, "values": {"sites": {"Eu": {"isomer_shift_mm_per_s": -7.1, "quadrupole_coupling_mm_per_s": -13.57, "Vzz_1e21_V_per_m2": -10.8, "asymmetry": 0, "Vzz_axis": "along c (towards a neighbouring B)"}}}, "ground_state": {"method": "r²SCAN+rVV10", "program": "dft", "energy_above_hull_meV_per_atom": 18, "magnetic_order": "ferromagnetic"}, "notes_on_the_results": {"notes": ["No hyperfine field is given, since in our tests at Eu and Gd its contact part was 3 to 8 times the whole measured field.", "The remaining notes are on the crystal's structure and ground state.", "r²SCAN+rVV10 can choose the wrong magnetic order in a metal."]}, "run_times": {"this_property": ["r²SCAN+rVV10 single point with electric field gradients, 2 runs (6 atoms, spin-polarised): 17 s (1,536 k-points) and 38 s (3,150 k-points) on 16 vCPUs (AMD EPYC)."]}}